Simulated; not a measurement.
{"formula": "RbSnIO6", "space_group": "P6_322", "property": "dielectric response", "method": {"name": "r²SCAN perturbation theory, at 0 K", "program": "dft", "known_error": "In our tests against measurements, in r²SCAN, electronic permittivities of main-group and closed-shell compounds were typically 4% too high (65 crystals), and static ones under 20 were 4% off (85, mostly measured at room temperature)."}, "notes": ["The indices and the reflectance, at normal incidence, hold well below the gap and above the vibrations, and the polarisability is by Clausius and Mossotti's relation. A single permittivity is a mean over directions, and the single index and the reflectance follow from the mean electronic permittivity. The principal indices are listed lowest first, and the birefringence is their spread.", "Tensors have x along a and y in the plane of a and b, and a Born tensor is that of the atom at its site's listed position, with a row for each direction of the field.", "The listed frequencies are harmonic, at Γ and transverse, with each degenerate set given once. Stability away from Γ wasn't calculated.", "The static permittivity is for a cell that keeps its shape, so it leaves out any part from a piezoelectric strain.", "The values leave out spin–orbit coupling.", "The remaining notes are on the crystal's structure and ground state.", "The gap in r²SCAN is typically 20 to 30% too narrow, by our tests."], "structure": {"cell": {"a": 5.306, "c": 12.652}, "sites": [["Rb", "2a", 0, 0, 0], ["Sn", "2c", "1/3", "2/3", 0.25], ["I", "2d", "1/3", "2/3", 0.75], ["O", "12i", 0.0254, 0.3944, 0.8364]], "relaxed_in": "r²SCAN", "starting_structure": "a calculated one from the Materials Project"}, "values": {"static_permittivity": 6.48, "electronic_permittivity": 2.83, "ionic_permittivity": 3.64, "refractive_index": 1.68, "principal_refractive_indices": [1.531, 1.754, 1.754], "birefringence": 0.222, "reflectance_below_the_gap": 0.065, "electronic_polarisability_Å3_per_formula_unit": 14.0, "static_permittivity_tensor": [[7.56, 0, 0], [0, 7.56, 0], [0, 0, 4.3]], "electronic_permittivity_tensor": [[3.08, 0, 0], [0, 3.08, 0], [0, 0, 2.35]], "born_charges_e": [{"site": "Rb", "mean": 1.31, "tensor": [[1.11, 0, 0], [0, 1.11, 0], [0, 0, 1.7]]}, {"site": "Sn", "mean": 3.68, "tensor": [[4.61, 0, 0], [0, 4.61, 0], [0, 0, 1.81]]}, {"site": "I", "mean": 4.71, "tensor": [[5.62, 0, 0], [0, 5.62, 0], [0, 0, 2.89]]}, {"site": "O", "mean": -1.62, "tensor": [[-2.1, -0.58, 0.09], [-0.58, -1.68, 0.25], [0.01, 0.27, -1.07]]}], "infrared_active_frequencies_cm-1": [74, 105, 135, 195, 248, 281, 344, 461, 540, 573, 596, 657, 666], "permittivity_that_each_adds": [0.73, 0.51, 0.0, 0.16, 0.0, 0.82, 0.23, 0.08, 0.91, 0.04, 0.0, 0.1, 0.07], "other_optical_frequencies_cm-1": [33, 58, 66, 120, 135, 196, 248, 278, 280, 281, 344, 462, 539, 583, 595, 627, 627, 667, 685, 685, 702], "highest_polar_longitudinal_frequency_cm-1": 709}, "ground_state": {"method": "r²SCAN", "program": "dft", "energy_above_hull_meV_per_atom": 38, "magnetic_order": "none"}, "notes_on_the_results": {"notes": ["Of the 3.64 that the ions add to the mean permittivity, 0.91 comes from the vibration at 540 cm⁻¹ (kinetic energy 86% O and 11% I), 0.82 from that at 281 cm⁻¹ (50% Sn and 41% O) and 0.73 from that at 74 cm⁻¹ (80% Rb). The polar vibrations' mean frequency, weighted by what each adds and taken over inverse squares, is 134 cm⁻¹.", "The lowest optical vibration's kinetic energy is 37% I, 35% Sn and 28% O, and the highest one's 77% O and 20% I."]}, "run_times": {"this_property": ["r²SCAN DFPT Γ-point phonons, permittivity and Born charges with their ground state (18 atoms, 50 k-points, further k-points of its own for the field's response): 4.4 min on 4 vCPUs (AMD EPYC 7R13)."]}}